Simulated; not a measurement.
{"formula": "Hf2Se3S", "space_group": "P-3m1", "property": "phonon spectrum", "method": {"name": "harmonic phonons by finite displacements in r²SCAN+rVV10", "program": "The DFT code for the forces and phonopy 4.13 for the interpolation, with our own scripts for the force constants and sums", "known_error": "In our tests of r²SCAN on insulators without moments, the highest optical frequency at Γ, without any longitudinal shift, was typically 1.3% from the measured one (91 crystals) and the entropy at 298 K 1.2% (62), with nine in ten within about 6 and 4%, but one soft polar mode was 30% too low."}, "notes": ["The force constants are from frozen waves at 4 distinct wavevectors, on a superlattice that is at least 12 Å across.", "The LO–TO splitting is from Born charges and ε∞ found by perturbation theory with r²SCAN.", "The optical frequencies at Γ are without the shift of the longitudinal modes.", "The sums over the modes are given whether or not the crystal survives to each temperature, and leave out anharmonicity and thermal expansion.", "An instability between the calculated wavevectors could be missed, as could a weak one to a uniform strain.", "The Debye temperature is that of a Debye spectrum with the same mean frequency, and can lie far from the usual one, which rests on the sound waves.", "The dispersion's lines are in the reciprocal axes of the conventional cell, and run from Γ up to the wave that doubles the primitive cell. A point with * is interpolated, which is least sure for the lowest branches, and can make a real mode imaginary. At ζ = 0 the longitudinal modes have their shift for that direction.", "The values leave out spin–orbit coupling.", "The remaining notes are on the crystal's structure and ground state.", "With spin–orbit coupling a gap in r²SCAN+rVV10 is usually too narrow, so it needn't be nearer the real one than the gap without."], "caution": "Some of these results are doubtful; see the notes after them.", "values": {"has_imaginary_modes": false, "highest_frequency_cm-1": 297, "optical_frequencies_at_gamma_cm-1": [58, 58, 59, 74, 74, 77, 110, 110, 123, 123, 124, 136, 147, 149, 149, 152, 152, 171, 171, 180, 181, 181, 193, 202, 218, 218, 223, 226, 226, 288, 288, 289, 292], "highest_longitudinal_frequency_at_gamma_cm-1": 297, "frequencies_at_zone_boundary_cm-1": {"A": [21, 21, 40, 56, 56, 58, 74, 74, 76, 112, 112, 120, 120, 121, 135, 149, 149, 150, 152, 152, 170, 170, 181, 184, 184, 189, 202, 212, 212, 227, 227, 231, 288, 289, 289, 294], "M": [39, 42, 55, 56, 57, 57, 92, 93, 98, 100, 120, 122, 128, 137, 151, 155, 156, 163, 163, 170, 171, 180, 183, 188, 194, 196, 200, 208, 210, 215, 233, 272, 285, 287, 287, 288], "L": [44, 45, 55, 55, 57, 58, 92, 94, 96, 100, 118, 122, 126, 139, 150, 155, 156, 163, 163, 169, 171, 179, 183, 191, 194, 198, 200, 204, 210, 212, 234, 268, 279, 286, 288, 288]}, "dispersion_cm-1": {"(ζ, 0, 0)": {"ζ = 0": [0, 0, 0, 58, 58, 59, 74, 74, 77, 110, 123, 123, 124, 136, 145, 147, 149, 152, 152, 171, 171, 180, 181, 181, 192, 193, 202, 218, 218, 223, 226, 261, 288, 288, 289, 292], "ζ = 1/4*": [20, 35, 55, 56, 57, 59, 69, 84, 86, 115, 117, 122, 132, 133, 146, 153, 154, 156, 157, 171, 174, 177, 183, 184, 188, 194, 202, 214, 217, 219, 229, 264, 288, 288, 288, 291], "ζ = 1/2": [39, 42, 55, 56, 57, 57, 92, 93, 98, 100, 120, 122, 128, 137, 151, 155, 156, 163, 163, 170, 171, 180, 183, 188, 194, 196, 200, 208, 210, 215, 233, 272, 285, 287, 287, 288]}, "(ζ, ζ, 0)": {"ζ = 0": [0, 0, 0, 58, 58, 59, 74, 74, 77, 110, 123, 123, 124, 136, 145, 147, 149, 152, 152, 171, 171, 180, 181, 181, 192, 193, 202, 218, 218, 223, 226, 261, 288, 288, 289, 292], "ζ = 1/3*": [41, 47, 47, 56, 67, 68, 68, 102, 104, 104, 121, 121, 140, 140, 145, 155, 155, 165, 165, 168, 168, 181, 181, 195, 196, 198, 198, 208, 208, 214, 238, 272, 272, 287, 287, 294], "ζ = 1/2": [39, 42, 55, 56, 57, 57, 92, 93, 98, 100, 120, 122, 128, 137, 151, 155, 156, 163, 163, 170, 171, 180, 183, 188, 194, 196, 200, 208, 210, 215, 233, 272, 285, 287, 287, 288]}, "(0, 0, ζ)": {"ζ = 0": [0, 0, 0, 58, 58, 59, 74, 74, 77, 110, 110, 123, 123, 124, 136, 147, 149, 149, 152, 152, 171, 171, 180, 181, 181, 193, 202, 218, 218, 226, 226, 230, 288, 288, 289, 297], "ζ = 1/4*": [15, 15, 28, 57, 57, 59, 74, 74, 76, 111, 111, 122, 122, 122, 136, 148, 148, 149, 152, 152, 170, 170, 181, 182, 182, 191, 202, 215, 215, 227, 227, 230, 288, 288, 289, 295], "ζ = 1/2": [21, 21, 40, 56, 56, 58, 74, 74, 76, 112, 112, 120, 120, 121, 135, 149, 149, 150, 152, 152, 170, 170, 181, 184, 184, 189, 202, 212, 212, 227, 227, 231, 288, 289, 289, 294]}}, "density_of_states": {"bin_width_cm-1": 20, "percent_of_modes": [0, 3, 12, 5, 4, 6, 8, 11, 12, 12, 9, 4, 1, 2, 10]}, "mean_frequency_cm-1": 158, "mean_frequency_by_element_cm-1": {"Hf": 109, "Se": 158, "S": 256}, "debye_temperature_of_the_mean_frequency_K": 304, "widest_gap_cm-1": 0, "zero_point_energy_meV_per_atom": 29.4, "vibrational_free_energy_meV_per_atom": {"50 K": 29, "100 K": 24, "200 K": 3, "298 K": -29, "600 K": -170, "1000 K": -417}, "vibrational_entropy_J_per_K_mol_atoms": {"50 K": 4.7, "100 K": 13.1, "200 K": 26.7, "298 K": 35.8, "600 K": 52.7, "1000 K": 65.3}, "isochoric_heat_capacity_J_per_K_mol_atoms": {"50 K": 8.0, "100 K": 16.3, "200 K": 22.0, "298 K": 23.6, "600 K": 24.6, "1000 K": 24.8}, "isochoric_specific_heat_at_298_K_J_per_g_K": 0.226, "mean_on_site_force_constant_N_per_m": {"Hf": 167, "Se": 127, "S": 130}, "rms_displacement_along_one_axis_at_298_K_Å": {"Hf": 0.095, "Se": 0.091, "S": 0.092}, "rms_displacement_along_one_axis_at_0_K_Å": {"Hf": 0.035, "Se": 0.04, "S": 0.049}, "rms_displacement_by_axis_at_298_K_Å": {"Hf": {"c": 0.12, "perpendicular to c": 0.08}, "Se": {"c": 0.098, "perpendicular to c": 0.088}, "S": {"c": 0.102, "perpendicular to c": 0.087}}}, "structure": {"cell": {"a": 7.438, "c": 6.157}, "sites": [["Hf", "1a", 0, 0, 0], ["Hf", "3e", 0.5, 0, 0], ["Se", "6i", 0.1664, 0.8336, 0.2564], ["S", "2d", "1/3", "2/3", 0.7757]], "relaxed_in": "r²SCAN+rVV10", "starting_structure": "a calculated one from the Alexandria database"}, "ground_state": {"method": "r²SCAN+rVV10", "program": "dft", "energy_above_hull_meV_per_atom": 3, "magnetic_order": "none"}, "notes_on_the_results": {"notes": ["The zone's boundary is listed only where a wave doubles the cell. The softest mode there has 60% of its kinetic energy on Hf and 35% on Se, and moves the atoms mostly perpendicular to c.", "The spectrum has no gap wider than 6 cm⁻¹.", "The displacements are rough, since they rest on long waves that slide layers, chains or molecules past one another.", "The remaining notes are on the crystal's structure and ground state.", "At its size, the gap in r²SCAN+rVV10 is typically 20 to 40% too narrow, by our tests, and can be under half the real one."]}, "run_times": {"this_property": ["r²SCAN+rVV10 single point, 42 runs: from 26 s (12 atoms, 216 k-points) to 95 s (24 atoms, 108 k-points) on 16 vCPUs (AMD EPYC), summing to 42 min.", "r²SCAN DFPT permittivity and Born charges with their ground state (12 atoms, 5×5×5 k-mesh, 252-point k-mesh for the density and further k-points of its own for the field's response): 99 s on 16 vCPUs (AMD EPYC).", "phonopy, phonon spectrum and thermal properties from given force constants (12 atoms): 4 s on 4 vCPUs (AMD EPYC).", "phonopy, phonon density of states from given force constants (12 atoms): 3 s on 4 vCPUs (AMD EPYC).", "phonopy, phonon dispersion from given force constants (12 atoms): 2 s on 4 vCPUs (AMD EPYC).", "Together these used 12 vCPU-hours."]}}